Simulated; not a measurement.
{"material": "LuCu2", "space_group": "Imma (74)", "method": "Plane-wave PAW DFT in our DFT code, on a perfect, fully ordered crystal, which may really be disordered, or stable only at another pressure or temperature. The main method, r²SCAN, relaxed it at 0 K within its space group, and searched its primitive cell for a lower electronic or magnetic state. Its Fermi surface is in r²SCAN, PBEsol, LAK (the meta-GGA of Lebeda, Aschebrock and Kümmel), HSE06 and r²SCAN with spin–orbit coupling, all from that structure and any moments, with no further search. Spin–orbit coupling is left out unless it's named. The interpolated bands were cut into sheets at a row of energies, for a thermal mean at 295 K, and Chambers's formula was summed over the electrons' semiclassical orbits on them, without magnetic breakdown. Except in any section on phonons, the scattering isn't calculated. Every state is assumed to have either the same mean free path λ or the same relaxation time, whose size then cancels from the weak-field Hall coefficient. In r²SCAN, PBEsol, LAK, HSE06 and r²SCAN with spin–orbit coupling the sheets are the program's coarser ones, since the run with the usual ones failed. The Hall tensors for assumed scattering in r²SCAN, PBEsol, LAK, HSE06 and r²SCAN with spin–orbit coupling, at 295 K, and any bands' parts of them, come instead from further runs, in which our own code summed the weak-field limit of Chambers's formula over the sheets' triangles, with no orbits. Those sheets were cut at the usual accuracy, though in PBEsol, LAK, HSE06 and r²SCAN with spin–orbit coupling without the program's optional refinement.", "definitions": "The Hall tensor R is that of E = (R B) × J, and is negative for electrons. Its mean is a third of its trace. The Hall density is 1/|eR|, from that mean, and counts the carriers only for a single round pocket. ρλ is the resistivity times an equal path, and its mean is that of the mean conductivity. The Hall mobility is the size of the mean R over the mean resistivity, so in an anisotropic metal it mixes directions. It's left out where the anisotropy is extreme, or puts it above the mobility for every choice of axes. The ballistic conductance is per area of the named plane. x lies along a, y in the plane of a and b, and z at right angles to both.", "tests": "Our tests, as shares of a Hall tensor's largest component (or of 0.5e-10 m³/C, if that is more), for assumed scattering: in the main method, finer meshes and sheets moved about 4,000 metals' tensors at 0 K by a median 0.3%, about one in 100 by over 10%, and the worst by 56%. Our own sum over the triangles stands in for the orbits where the usual sheets failed, where ρλ differs over tenfold between directions, or where the tensors at 0 and 295 K lie very far apart. In PBEsol, VASP with BoltzTraP2 repeated 131 cells of up to 8 atoms within a median 2.5% for equal paths and 5% for equal times, though a tenth were over about 20% off, and the worst 73%. The finer settings moved the mean transverse magnetoresistance at 100 T nm by a median 0.3% of itself and up to 20%, where it's over 0.001%. HSE06's k-mesh is twice as coarse as the others', and neither it nor the phonons' meshes were tested.", "lab_check": "Our Hall coefficients missed their lab check, which was fixed beforehand for equal paths. In 15 nonmagnetic compounds at room temperature, two of them silicides and none an aluminide, the main method's differed from the measured ones by a median 59%, with one sign wrong, and 5 of 14 elements' signs were wrong too. For equal times the compounds' differed by 57%, with no sign wrong. With the phonons' own scattering they differed by 39%, with no sign wrong, in the 14 that gave a value. Most of the measurements are of films or were read off figures, and three doubtful ones were left out. Other studies of three of our worst misses, which we looked for only afterwards, differ from those used by up to tenfold and lie nearer to ours, so these figures may overstate our errors up to twofold.", "series": ["Crystals in Imma with 2 Lu and 4 X in the primitive cell: Hall coefficients"], "doubts": ["Some of these results are doubtful; see the notes after them."], "with_the_phonons'_scattering": "Its phonons weren't calculated, so its stability is unchecked too.", "Hall_coefficient_at_295_K_for_assumed_scattering_1e-10_m3_C": {"r²SCAN": {"equal_mean_free_paths": {"field along a": -0.819, "field along b": 0.839, "field along c": 1.39, "mean": 0.47}, "equal_relaxation_times": {"field along a": -0.423, "field along b": 0.325, "field along c": 1.53, "mean": 0.478}}, "PBEsol": {"equal_mean_free_paths": {"field along a": -1.08, "field along b": 0.736, "field along c": 1.45, "mean": 0.371}, "equal_relaxation_times": {"field along a": 0.14, "field along b": 0.263, "field along c": 1.89, "mean": 0.764}}, "LAK": {"equal_mean_free_paths": {"field along a": -0.481, "field along b": 0.418, "field along c": 1.4, "mean": 0.444}, "equal_relaxation_times": {"field along a": -0.476, "field along b": 0.08, "field along c": 1.34, "mean": 0.314}}, "HSE06": {"equal_mean_free_paths": {"field along a": -0.91, "field along b": 0.762, "field along c": 1.5, "mean": 0.451}, "equal_relaxation_times": {"field along a": -0.426, "field along b": 0.239, "field along c": 1.61, "mean": 0.475}}, "r²SCAN with spin–orbit coupling": {"equal_mean_free_paths": {"field along a": -0.664, "field along b": 0.367, "field along c": 1.45, "mean": 0.385}, "equal_relaxation_times": {"field along a": -0.323, "field along b": 0.047, "field along c": 1.52, "mean": 0.413}}}, "its_mean_for_equal_paths": {"sign": "All 5 methods with a value have it positive, though they share that assumption.", "range_across_methods_1e-10_m3_C": 0.099, "as_percent_of_their_mean_size": 23.0}, "from_that_mean": {"r²SCAN": {"sign": "as of holes", "Hall_density_1e22_per_cm3": 13.3, "Hall_density_per_atom": 2.2, "Hall_mobility_for_each_nm_of_path_cm2_V_s": 0.403}, "PBEsol": {"sign": "as of holes", "Hall_density_1e22_per_cm3": 16.8, "Hall_density_per_atom": 2.79, "Hall_mobility_for_each_nm_of_path_cm2_V_s": 0.306}, "LAK": {"sign": "as of holes", "Hall_density_1e22_per_cm3": 14.1, "Hall_density_per_atom": 2.33, "Hall_mobility_for_each_nm_of_path_cm2_V_s": 0.394}, "HSE06": {"sign": "as of holes", "Hall_density_1e22_per_cm3": 13.8, "Hall_density_per_atom": 2.29, "Hall_mobility_for_each_nm_of_path_cm2_V_s": 0.395}, "r²SCAN with spin–orbit coupling": {"sign": "as of holes", "Hall_density_1e22_per_cm3": 16.2, "Hall_density_per_atom": 2.69, "Hall_mobility_for_each_nm_of_path_cm2_V_s": 0.322}}, "by_band_in_r²SCAN_for_equal_paths": {"about": "The bands near the Fermi level, upwards in energy, but for those with next to no part. Two that a screw axis sticks together on a face of the zone count as one.", "bands": [{"percent_of_the_conductivity": 4.5, "part_of_the_mean_Hall_coefficient_1e-10_m3_C": 0.68}, {"percent_of_the_conductivity": 46.8, "part_of_the_mean_Hall_coefficient_1e-10_m3_C": 2.53}, {"percent_of_the_conductivity": 48.3, "part_of_the_mean_Hall_coefficient_1e-10_m3_C": -2.58}, {"percent_of_the_conductivity": 0.4, "part_of_the_mean_Hall_coefficient_1e-10_m3_C": -0.162}]}, "magnetoresistance": {"about": "The rise of the resistivity in a field, in % and to no finer than 0.001, for equal paths. It depends only on the field times the path. A mean is over fields and currents along x, y and z. These values have no lab check.", "transverse_mean": {"r²SCAN": {"100 T nm": 3.1, "1000 T nm": 65.0}, "PBEsol": {"100 T nm": 3.0, "1000 T nm": 64.0}, "LAK": {"100 T nm": 3.0, "1000 T nm": 63.0}, "HSE06": {"100 T nm": 3.0, "1000 T nm": 64.0}, "r²SCAN with spin–orbit coupling": {"100 T nm": 2.7, "1000 T nm": 63.0}}, "longitudinal_mean": {"r²SCAN": {"100 T nm": 1.4, "1000 T nm": 22.0}, "PBEsol": {"100 T nm": 1.2, "1000 T nm": 20.0}, "LAK": {"100 T nm": 1.5, "1000 T nm": 24.0}, "HSE06": {"100 T nm": 1.5, "1000 T nm": 23.0}, "r²SCAN with spin–orbit coupling": {"100 T nm": 1.2, "1000 T nm": 21.0}}, "in_r²SCAN_at_100_T_nm": {"field along x": {"current along x": 1.2, "current along y": 2.9, "current along z": 3.0}, "field along y": {"current along x": 2.6, "current along y": 1.4, "current along z": 3.0}, "field along z": {"current along x": 2.2, "current along y": 4.7, "current along z": 1.6}}}, "Fermi_surface": {"r²SCAN": {"rho_lambda_1e-16_ohm_m2": {"along a": 8.17, "along b": 14.5, "along c": 15.1, "mean": 11.7}, "mean_speed_1e5_m_s": 6.01, "ballistic_conductance_1e15_S_m2": {"(001)": 0.539, "(100)": 0.776, "(010)": 0.536, "(110)": 0.764, "(101)": 0.727, "(011)": 0.541, "(111)": 0.715}}, "PBEsol": {"rho_lambda_1e-16_ohm_m2": {"along a": 8.49, "along b": 15.3, "along c": 15.4, "mean": 12.1}, "mean_speed_1e5_m_s": 5.82, "ballistic_conductance_1e15_S_m2": {"(001)": 0.523, "(100)": 0.747, "(010)": 0.511, "(110)": 0.733, "(101)": 0.701, "(011)": 0.521, "(111)": 0.689}}, "LAK": {"rho_lambda_1e-16_ohm_m2": {"along a": 7.95, "along b": 13.7, "along c": 14.9, "mean": 11.3}, "mean_speed_1e5_m_s": 6.01, "ballistic_conductance_1e15_S_m2": {"(001)": 0.557, "(100)": 0.801, "(010)": 0.562, "(110)": 0.792, "(101)": 0.745, "(011)": 0.563, "(111)": 0.739}}, "HSE06": {"rho_lambda_1e-16_ohm_m2": {"along a": 8.01, "along b": 14.2, "along c": 14.8, "mean": 11.4}, "mean_speed_1e5_m_s": 7.11, "ballistic_conductance_1e15_S_m2": {"(001)": 0.549, "(100)": 0.796, "(010)": 0.548, "(110)": 0.78, "(101)": 0.74, "(011)": 0.554, "(111)": 0.729}}, "r²SCAN with spin–orbit coupling": {"rho_lambda_1e-16_ohm_m2": {"along a": 8.3, "along b": 14.8, "along c": 15.9, "mean": 12.0}, "mean_speed_1e5_m_s": 5.93, "ballistic_conductance_1e15_S_m2": {"(001)": 0.519, "(100)": 0.763, "(010)": 0.523, "(110)": 0.749, "(101)": 0.71, "(011)": 0.525, "(111)": 0.7}}}, "at_0_K": {"Hall_coefficient_1e-10_m3_C": {"r²SCAN": {"equal_mean_free_paths": {"field along a": -0.328, "field along b": 1.11, "field along c": 1.41, "mean": 0.73}, "equal_relaxation_times": {"field along a": -0.454, "field along b": 0.38, "field along c": 1.56, "mean": 0.497}}}, "largest_change_of_a_component_with_finer_meshes_and_sheets_in_r²SCAN": {"equal_mean_free_paths": {"1e-10_m3_C": 0.008, "percent_of_the_largest_component": 0.6}, "equal_relaxation_times": {"1e-10_m3_C": 0.005, "percent_of_the_largest_component": 0.3}}}, "copper_calculated_likewise": {"Hall_coefficient_at_295_K_1e-10_m3_C": {"with_the_phonons'_scattering": {"r²SCAN": -0.399, "PBEsol": -0.389, "RPBE": -0.477}, "equal_mean_free_paths": {"r²SCAN": -0.357, "PBEsol": -0.358, "LAK": -0.35, "HSE06": -0.375}, "equal_relaxation_times": {"r²SCAN": -0.452, "PBEsol": -0.453, "LAK": -0.444, "HSE06": -0.472}}, "transverse_magnetoresistance_at_100_T_nm_percent": {"r²SCAN": 0.027, "PBEsol": 0.027, "LAK": 0.027, "HSE06": 0.028}}, "structure_in_r²SCAN": {"conventional_cell": {"lengths_A": [4.2166, 6.5895, 7.1609], "angles_deg": [90.0, 90.0, 90.0]}, "primitive_vectors_A": [[-2.1083, 3.2947, 3.5804], [2.1083, -3.2947, 3.5804], [2.1083, 3.2947, -3.5804]], "fractional_sites": [["Lu", 0.2978, 0.0478, 0.25], ["Lu", 0.7022, 0.9522, 0.75], ["Cu", 0.7178, 0.6645, 0.0533], ["Cu", 0.1113, 0.6645, 0.4467], ["Cu", 0.8887, 0.3355, 0.5533], ["Cu", 0.2822, 0.3355, 0.9467]]}, "notes_on_the_results": {"doubts": ["In HSE06 the program warned of a possible lower state, with a gap or unpaired spins, though true metals can get that warning too. None was searched for.", "In r²SCAN its bands' parts of the mean Hall coefficient for equal paths nearly cancel, so unequal scattering could change even its sign."]}, "run_times": ["r²SCAN relaxation of the crystal, with a search for lower electronic states, in our DFT code (6 atoms): 1,392 s on 32 vCPUs (Intel Xeon).", "r²SCAN Fermi sheets at 295 K, with their orbits in a magnetic field, in our DFT code, in which at least one calculation stopped for want of memory: 95 s on 16 vCPUs (AMD EPYC).", "r²SCAN Fermi sheets at 295 K, with their orbits in a magnetic field, in our DFT code (6 atoms): 97 s on 16 vCPUs (AMD EPYC).", "r²SCAN Fermi sheets at 0 K, with their orbits in a magnetic field, in our DFT code, 2 runs (6 atoms): 49 to 79 s each on 16 vCPUs (AMD EPYC, AMD EPYC 9R45).", "PBEsol Fermi sheets at 295 K, with their orbits in a magnetic field, in our DFT code, in which at least one calculation stopped for want of memory: 151 s on 16 vCPUs (Intel Xeon).", "PBEsol Fermi sheets at 295 K, with their orbits in a magnetic field, in our DFT code (6 atoms): 116 s on 16 vCPUs (Intel Xeon).", "LAK Fermi sheets at 295 K, with their orbits in a magnetic field, in our DFT code, in which at least one calculation stopped for want of memory: 130 s on 16 vCPUs (Intel Xeon).", "LAK Fermi sheets at 295 K, with their orbits in a magnetic field, in our DFT code (6 atoms): 73 s on 16 vCPUs (AMD EPYC).", "HSE06 Fermi sheets at 295 K, with their orbits in a magnetic field, in our DFT code, in which at least one calculation stopped for want of memory: 291 s on 16 vCPUs (Intel Xeon).", "HSE06 Fermi sheets at 295 K, with their orbits in a magnetic field, in our DFT code (6 atoms): 118 s on 16 vCPUs (AMD EPYC).", "r²SCAN with spin–orbit coupling Fermi sheets at 295 K, with their orbits in a magnetic field, in our DFT code, in which at least one calculation stopped for want of memory: 254 s on 16 vCPUs (AMD EPYC).", "r²SCAN with spin–orbit coupling Fermi sheets at 295 K, with their orbits in a magnetic field, in our DFT code (6 atoms): 213 s on 16 vCPUs (AMD EPYC 9755).", "r²SCAN Fermi sheets at 295 K, for the sum over their triangles, in our DFT code (6 atoms): 776 s on 16 vCPUs (Intel Xeon).", "PBEsol Fermi sheets at 295 K, for the sum over their triangles, in our DFT code (6 atoms): 69 s on 16 vCPUs (Intel Xeon).", "LAK Fermi sheets at 295 K, for the sum over their triangles, in our DFT code (6 atoms): 50 s on 16 vCPUs (AMD EPYC).", "HSE06 Fermi sheets at 295 K, for the sum over their triangles, in our DFT code (6 atoms): 167 s on 16 vCPUs (AMD EPYC).", "r²SCAN with spin–orbit coupling Fermi sheets at 295 K, for the sum over their triangles, in our DFT code (6 atoms): 415 s on 16 vCPUs (Intel Xeon)."]}